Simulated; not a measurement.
{"formula": "Y8Sn3BiTe4", "space_group": "R-3m", "property": "Mössbauer parameters", "of": {"nucleus": "119Sn"}, "method": {"name": "r²SCAN+rVV10", "program": "dft", "known_error": "In our tests its isomer shifts missed 27 measured ones by 0.12 mm/s on average, and its splittings were typically a quarter off, and too large for tin(II)."}, "notes": ["The parameters are for atoms at rest. Velocities are for the γ ray of 23.87 keV. The splitting has the sign of eQVzz, for the excited level's tabulated quadrupole moment Q of −132 mb (Stone, IAEA, INDC(NDS)-0833, 2021).", "The isomer shift is against CaSnO₃ or SnO₂, from the density at the nucleus by a straight line that is fitted to the measured shifts of 27 sites. How well it ranks similar crystals hasn't been tested.", "Spin–orbit coupling is left out, which can move the gradients at and beside Sn, Bi and Te. In our tests it moved some heavy elements' by next to nothing, and Bi's in Bi₂Se₃ by over half."], "structure": {"cell": {"a": 8.781, "c": 21.518}, "sites": [["Y", "6c", 0, 0, 0.2452], ["Y", "18h", 0.1637, 0.8363, 0.0878], ["Sn", "9d", 0.5, 0, 0.5], ["Bi", "3b", 0, 0, 0.5], ["Te", "3a", 0, 0, 0], ["Te", "9e", 0.5, 0, 0]], "relaxed_in": "r²SCAN+rVV10", "starting_structure": "a calculated one from the Alexandria database"}, "values": {"sites": {"Sn": {"isomer_shift_mm_per_s": 1.86, "quadrupole_splitting_mm_per_s": -0.11, "Vzz_1e21_V_per_m2": 1.33, "asymmetry": 0.04, "Vzz_axis": "along c"}}}, "ground_state": {"method": "r²SCAN+rVV10", "program": "dft", "energy_above_hull_meV_per_atom": 2, "magnetic_order": "none"}, "notes_on_the_results": {"notes": ["At Sn, a coarser mesh of k-points changes the quadrupole splitting by 0.01 mm/s.", "By Löwdin's projections, Sn's valence shell holds 1.38 s and 3.42 p electrons, of which the p orbital along the axis of Vzz holds 1.16 electrons, and the two across it 1.13 each on average. These counts move charge from anions to cations, so they compare only between sites with like neighbours, and to about 0.03 electron. In our tests an imbalance of under 0.2 electron followed the gradient poorly. In a few test crystals an s electron was worth about +3.6 mm/s of shift, and a p electron −0.4."]}, "run_times": {"this_property": ["r²SCAN+rVV10 single point with electric field gradients, 2 runs (16 atoms): 17 s (6×6×6 k-mesh) and 18 s (432 k-points) on 16 vCPUs (AMD EPYC).", "r²SCAN+rVV10 single point (16 atoms, 8×8×8 k-mesh): 35 s on 16 vCPUs (AMD EPYC).", "Together these used 19 vCPU-minutes."]}}